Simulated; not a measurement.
{"subject": "Diffusion of Zn along the coincidence interface of Mo(001) with TiN(001)", "series": ["Solutes and the host's own atoms diffusing along the coincidence interface of Mo(001) with TiN(001), in which the moving element changes", "Diffusion of Zn along interfaces of Mo (bcc), in which the liner or cap changes"], "method": "Plane-wave PAW r²SCAN, at a cutoff of 510 eV, with no spin–orbit coupling, zero-point energy, tunnelling or entropy. The periodic cell has 146 sites and one defect, 8.9 Å from its images. Its size is fixed, as are the atoms at its second interface, 15.0 Å away through the Mo and 8.6 Å on the other side. The perfect crystal's cell has 128 sites, and meshes that are about as dense. A learned potential proposed the defect's forms and the hops between them, some of several atoms at once, from 4.5 Å into the Mo, where heights are negative, to 1.0 Å beyond the interface. The guest wasn't tried on the sites of the TiN or inside that, where it may lie lower. An optimiser of ours then relaxed on r²SCAN's forces the forms that might be lowest, and the forms and saddles of the lowest routes, aiming at 0.03 eV/Å, on 5 k-points and with a Gaussian smearing of 0.25 eV. Those runs had no spin. It passed by those of the host's hops that the potential, corrected by the case's DFT results, put about 0.3 eV or more under their route's top. Hops in which atoms pass from site to site in a ring round the cell were left out. Each relaxed hop was traced from end to end, in steps that move no atom by more than about 1 Å, so a short one may have no points but its ends and its top. No frequencies were calculated. Each energy is a single point on 33 k-points, with a search for lower electronic states, extrapolated from a smearing of 0.15 eV. There the program solves a few k-points and interpolates to the rest, and the search's trials take a coarser mesh. The other methods are such single points on r²SCAN's deciding structures, on 33 k-points, scaled to their own volume of Mo: PBEsol (480 eV, lengths × 0.9932) and RPBE (480 eV, lengths × 1.008). Lengths, charges and moments are r²SCAN's. A route is a chain of hops that carries Zn on without end, at least partly along the named direction, and its migration barrier is its highest point over that defect's lowest form. A guest and its vacancy or extra atom travel together, within about half the cell's width, so routes on which they part are left out. Each activation energy counts from the lowest state in its own cell, so where the interface binds the mover it can have a higher one than the crystal and still carry more. An activation energy adds the cost of forming that defect from the lowest state of Zn in the same cell, with the host's atoms taken from or given to the perfect crystal.", "known_errors": "In random cases without a gap, a second search, twice as hard and on another potential, changed the easiest direction's value by 0.03 eV on average (2% of the mean value), and by over 0.1 eV in 4 of 32, and the other direction's by 0.02 eV on average (1% of the mean value), and by over 0.1 eV in 3 of 32. In tests, mostly of metals' grain boundaries, a new search in a cell of about twice the area changed the easiest direction's value by 0.15 eV on average (8% of the mean value), and by over 0.1 eV in 7 of 12, and the other direction's by 0.13 eV on average (6% of the mean value), and by over 0.1 eV in 3 of 11. One ordered boundary or interface at 0 K isn't a real one, which is more disordered and has many routes.", "lab_check": "This sort missed its lab check, of activation energies along wires' interfaces. Differences between liners or caps were off by 0.39 eV, or 128% of their measured size. Real liners and caps are often amorphous, and ours are crystals.", "clean_interface": {"method": "r²SCAN", "surface_cells_of_wire_and_partner": [8, 9], "angle_between_their_shortest_lattice_vectors_deg": 45.0, "wire_strain_percent": 0, "partner_principal_strains_percent": [-0.7, -0.7], "wire_thickness_A": 15.0, "partner_thickness_A": 8.7, "wire_atoms_in_a_full_layer": 8, "wire_atoms_added_at_the_interface": 2, "wires_outer_layers": [{"atoms": 10, "spacing_from_the_partners_first_layer_A": 2.23}], "pairs_across_the_interface": {"Mo-N": {"shortest_A": 2.03, "within_2.7_A": {"pairs_per_nm2": 11.3, "mean_A": 2.19}}, "Mo-Ti": {"shortest_A": 2.56, "within_3.77_A": {"pairs_per_nm2": 46.6, "mean_A": 3.04}}}, "work_of_separation_J_m2": 2.38, "parted_face": "The faces keep the interface's own arrangement or number of atoms, so they aren't both perfect.", "work_of_adhesion_against_a_perfect_face_J_m2": 2.26, "work_of_parting_one_layer_within_the_wire_J_m2": 4.89, "found_by": "learned potentials' searches over translations and the number of the wire's atoms, with the lowest forms relaxed in r²SCAN. The orientation and termination were chosen, and the interface was kept sharp."}, "in_the_perfect_crystal": [{"defect": "Zn on a site", "searched": {"PET-MAD": {"starts": 5, "forms": 1}, "r²SCAN": {"forms": 1}}, "forms": [{"form": "A", "Zn": {"neighbours_A": {"Mo": [2.76, 2.76, 2.76, 2.76, 2.76, 2.76, 2.76, 2.76, 3.11, 3.11, 3.11, 3.11, 3.11, 3.11]}, "next_atom_beyond_those_A": 4.46, "Voronoi_volume_A3": 15.9, "from_the_nearest_Mo_site_A": 0.0, "Bader_charge_e": -0.14}, "over_the_lowest_form_eV": {"r²SCAN": 0.0}}], "lowest_form_over_the_lowest_state_of_Zn_here_eV": {"r²SCAN": 0.0, "PBEsol": 0.0, "RPBE": 0.0}}, {"defect": "Zn in place of Mo, with one Mo vacancy", "searched": {"PET-MAD": {"starts": 25, "forms": 5, "paths": 11}, "r²SCAN": {"forms": 3, "paths": 3}}, "forms": [{"form": "A", "Zn": {"neighbours_A": {"Mo": [2.72, 2.72, 2.72, 2.78, 2.79, 2.79, 2.9, 3.01, 3.01, 3.01, 3.2, 3.21, 3.21]}, "next_atom_beyond_those_A": 4.3, "Voronoi_volume_A3": 17.6, "from_the_nearest_Mo_site_A": 0.16, "Bader_charge_e": -0.15}, "emptiest_Mo_site_before_it_was_emptied": {"neighbours_A": {"Mo": [2.73, 2.73, 2.73, 2.73, 2.73, 2.73, 2.73, 2.73, 3.15, 3.15, 3.15, 3.15, 3.15, 3.15]}, "next_atom_beyond_those_A": 4.46, "Voronoi_volume_A3": 15.6}, "nearest_atom_to_that_site_now_A": 2.57, "Zn_to_that_A": 2.57, "over_the_lowest_form_eV": {"r²SCAN": 0.0}}, {"form": "B", "Zn": {"neighbours_A": {"Mo": [2.75, 2.75, 2.75, 2.75, 2.76, 2.76, 2.76, 2.76, 3.1, 3.1, 3.1, 3.1, 3.12]}, "next_atom_beyond_those_A": 4.43, "Voronoi_volume_A3": 16.2, "from_the_nearest_Mo_site_A": 0.01, "Bader_charge_e": -0.24}, "emptiest_Mo_site_before_it_was_emptied": {"neighbours_A": {"Mo": [2.73, 2.73, 2.73, 2.73, 2.73, 2.73, 2.73, 2.73, 3.15, 3.15, 3.15, 3.15, 3.15, 3.15]}, "next_atom_beyond_those_A": 4.46, "Voronoi_volume_A3": 15.6}, "nearest_atom_to_that_site_now_A": 2.71, "Zn_to_that_A": 3.14, "over_the_lowest_form_eV": {"r²SCAN": 0.38}}], "lowest_form_over_the_lowest_state_of_Zn_here_eV": {"r²SCAN": 2.88, "PBEsol": 2.82, "RPBE": 2.59}, "main_hops": [{"hop": 1, "between_forms": ["A", "A"], "atoms_that_move_A": [["Zn", 2.4]], "Zn_at_the_top": {"neighbours_A": {"Mo": [2.65, 2.65, 2.65, 2.65, 2.65, 2.65]}, "next_atom_beyond_those_A": 3.39, "Voronoi_volume_A3": 19.3, "Bader_charge_e": -0.09}, "top_over_its_two_ends_eV": {"r²SCAN": [0.5, 0.5]}, "top_over_the_lowest_form_eV": {"r²SCAN": 0.5}}, {"hop": 2, "between_forms": ["A", "B"], "atoms_that_move_A": [["Mo", 2.68]], "Mo_at_the_top": {"neighbours_A": {"Mo": [2.63, 2.63, 2.67, 2.69, 2.7], "Zn": [2.68]}, "next_atom_beyond_those_A": 3.25, "Voronoi_volume_A3": 19.2, "Bader_charge_e": 0.14}, "top_over_its_two_ends_eV": {"r²SCAN": [1.48, 1.1]}, "top_over_the_lowest_form_eV": {"r²SCAN": 1.48}}], "lowest_route_in_any_direction": {"hops_in_a_repeat": 5, "repeat_A": 2.74, "highest_hop": 2, "migration_barrier_eV": {"r²SCAN": 1.48, "PBEsol": 1.36, "RPBE": 1.33}}}, {"defect": "Zn as an interstitial, or on a site beside an interstitial Mo atom", "not_calculated": "The learned potential put this defect's forms, and any routes that it found, over 1 eV above another's."}], "at_the_interface": [{"defect": "Zn on a site", "searched": {"PET-MAD": {"starts": 29, "forms": 13}, "r²SCAN": {"forms": 1}}, "forms": [{"form": "A", "Zn": {"height_A": -1.7, "neighbours_A": {"Ti": [2.64], "Mo": [2.65, 2.65, 2.65, 2.65, 2.78, 2.78, 2.79, 2.79, 2.81]}, "next_atom_beyond_those_A": 3.42, "Voronoi_volume_A3": 15.5, "from_the_nearest_Mo_site_A": 0.13, "Bader_charge_e": -0.59}, "over_the_lowest_form_eV": {"r²SCAN": 0.0}}], "lowest_form_over_the_lowest_state_of_Zn_here_eV": {"r²SCAN": 0.0, "PBEsol": 0.0, "RPBE": 0.0}}, {"defect": "Zn in place of Mo, with one Mo vacancy", "searched": {"PET-MAD": {"starts": 197, "forms": 167, "paths": 219}, "r²SCAN": {"forms": 18, "paths": 15, "further_tops_looked_at": 2}}, "forms": [{"form": "A", "Zn": {"height_A": -1.64, "neighbours_A": {"Mo": [2.61, 2.61, 2.62, 2.64, 2.81, 2.82, 2.84, 2.86, 2.86], "Ti": [2.65], "N": [3.35, 3.35, 3.37, 3.38]}, "next_atom_beyond_those_A": 3.99, "Voronoi_volume_A3": 15.8, "from_the_nearest_Mo_site_A": 0.18, "Bader_charge_e": -0.49}, "emptiest_Mo_site_before_it_was_emptied": {"height_A": -0.82, "neighbours_A": {"N": [2.04]}, "next_atom_beyond_those_A": 2.52, "Voronoi_volume_A3": 15.1}, "nearest_atom_to_that_site_now_A": 1.62, "Zn_to_that_A": 4.71, "host_atoms_well_off_their_sites": 1, "over_the_lowest_form_eV": {"r²SCAN": 0.0}}, {"form": "B", "Zn": {"height_A": -1.64, "neighbours_A": {"Mo": [2.61, 2.61, 2.62, 2.64, 2.82, 2.82, 2.84, 2.86, 2.86], "Ti": [2.65], "N": [3.35, 3.36, 3.36, 3.37]}, "next_atom_beyond_those_A": 3.99, "Voronoi_volume_A3": 15.8, "from_the_nearest_Mo_site_A": 0.18, "Bader_charge_e": -0.49}, "emptiest_Mo_site_before_it_was_emptied": {"height_A": -0.82, "neighbours_A": {"N": [2.03]}, "next_atom_beyond_those_A": 2.51, "Voronoi_volume_A3": 15.1}, "nearest_atom_to_that_site_now_A": 1.58, "Zn_to_that_A": 4.71, "host_atoms_well_off_their_sites": 1, "over_the_lowest_form_eV": {"r²SCAN": 0.06}}, {"form": "C", "Zn": {"height_A": -1.54, "neighbours_A": {"Mo": [2.61, 2.62, 2.63, 2.7, 2.75, 2.86, 2.96, 3.0, 3.12], "Ti": [2.73], "N": [3.03]}, "next_atom_beyond_those_A": 3.35, "Voronoi_volume_A3": 16.5, "from_the_nearest_Mo_site_A": 0.69, "Bader_charge_e": -0.35}, "emptiest_Mo_site_before_it_was_emptied": {"height_A": -0.82, "neighbours_A": {"N": [2.04]}, "next_atom_beyond_those_A": 2.52, "Voronoi_volume_A3": 15.1}, "nearest_atom_to_that_site_now_A": 1.84, "Zn_to_that_A": 4.22, "host_atoms_well_off_their_sites": 1, "over_the_lowest_form_eV": {"r²SCAN": 1.05}}, {"form": "D", "Zn": {"height_A": -0.73, "neighbours_A": {"N": [2.02]}, "next_atom_beyond_those_A": 2.48, "Voronoi_volume_A3": 15.0, "from_the_nearest_Mo_site_A": 0.11, "Bader_charge_e": -0.24}, "emptiest_Mo_site_before_it_was_emptied": {"height_A": -1.83, "neighbours_A": {"Ti": [2.56], "Mo": [2.6, 2.61, 2.61, 2.61, 2.74, 2.86, 2.86, 2.86, 2.86]}, "next_atom_beyond_those_A": 3.54, "Voronoi_volume_A3": 15.3}, "nearest_atom_to_that_site_now_A": 2.48, "Zn_to_that_A": 4.79, "over_the_lowest_form_eV": {"r²SCAN": 1.36}}], "lowest_form_over_the_lowest_state_of_Zn_here_eV": {"r²SCAN": 0.67, "PBEsol": 0.78, "RPBE": 0.56}, "main_hops": [{"hop": 1, "between_forms": ["D", "C"], "atoms_that_move_A": [["Mo", 2.42], ["Zn", 2.38], ["Mo", 1.79]], "Zn_at_the_top": {"height_A": -1.02, "neighbours_A": {"Mo": [2.41, 2.53, 2.7, 2.7], "N": [2.43], "Ti": [2.51]}, "next_atom_beyond_those_A": 3.01, "Voronoi_volume_A3": 15.7, "Bader_charge_e": -0.3}, "top_over_its_two_ends_eV": {"r²SCAN": [1.24, 1.55]}, "top_over_the_lowest_form_eV": {"r²SCAN": 2.59}}], "lowest_route_along_[010]": {"hops_in_a_repeat": 12, "repeat_A": {"[010]": 6.3, "[-100]": 6.3}, "highest_hop": 1, "migration_barrier_eV": {"r²SCAN": 2.59, "PBEsol": 2.53, "RPBE": 2.42}}, "lowest_route_along_[-100]": {"hops_in_a_repeat": 12, "repeat_A": {"[010]": 6.3, "[-100]": 6.3}, "highest_hop": 1, "migration_barrier_eV": {"r²SCAN": 2.59, "PBEsol": 2.53, "RPBE": 2.42}}}, {"defect": "Zn as an interstitial, or on a site beside an interstitial Mo atom", "searched": {"PET-MAD": {"starts": 256, "forms": 125, "paths": 1322}, "r²SCAN": {"forms": 49, "paths": 56, "further_tops_looked_at": 62}}, "forms": [{"form": "A", "Zn": {"height_A": -1.78, "neighbours_A": {"Mo": [2.51, 2.53, 2.53, 2.61, 2.61, 2.69, 2.69, 2.75, 2.81], "Ti": [2.87]}, "next_atom_beyond_those_A": 3.46, "Voronoi_volume_A3": 14.2, "from_the_nearest_Mo_site_A": 0.17, "Bader_charge_e": -0.55}, "Mo_atom_farthest_off_a_site": {"height_A": -2.37, "neighbours_A": {"Mo": [2.46, 2.5, 2.53, 2.57, 2.67, 2.78, 2.8, 2.91]}, "next_atom_beyond_those_A": 3.17, "Voronoi_volume_A3": 15.5, "from_the_nearest_Mo_site_A": 1.53}, "Zn_to_that_A": 4.22, "host_atoms_well_off_their_sites": 2, "over_the_lowest_form_eV": {"r²SCAN": 0.0}}, {"form": "B", "Zn": {"height_A": -1.78, "neighbours_A": {"Mo": [2.51, 2.52, 2.54, 2.6, 2.62, 2.69, 2.69, 2.75, 2.81], "Ti": [2.86]}, "next_atom_beyond_those_A": 3.45, "Voronoi_volume_A3": 14.2, "from_the_nearest_Mo_site_A": 0.17, "Bader_charge_e": -0.55}, "Mo_atom_farthest_off_a_site": {"height_A": -2.36, "neighbours_A": {"Mo": [2.46, 2.5, 2.53, 2.57, 2.67, 2.79, 2.79, 2.91]}, "next_atom_beyond_those_A": 3.16, "Voronoi_volume_A3": 15.5, "from_the_nearest_Mo_site_A": 1.55}, "Zn_to_that_A": 4.23, "host_atoms_well_off_their_sites": 2, "over_the_lowest_form_eV": {"r²SCAN": 0.03}}, {"form": "C", "Zn": {"height_A": -1.82, "neighbours_A": {"Mo": [2.43, 2.53, 2.54, 2.68, 2.73, 2.74, 2.74, 2.74, 2.76], "Ti": [2.86]}, "next_atom_beyond_those_A": 3.41, "Voronoi_volume_A3": 14.5, "from_the_nearest_Mo_site_A": 0.21, "Bader_charge_e": -0.54}, "Mo_atom_farthest_off_a_site": {"height_A": -1.96, "neighbours_A": {"Mo": [2.31, 2.42, 2.43, 2.59, 2.59, 2.75, 2.8, 2.89, 2.9], "Ti": [3.06]}, "next_atom_beyond_those_A": 3.71, "Voronoi_volume_A3": 13.8, "from_the_nearest_Mo_site_A": 1.33}, "Zn_to_that_A": 4.08, "host_atoms_well_off_their_sites": 2, "over_the_lowest_form_eV": {"r²SCAN": 0.03}}, {"form": "D", "Zn": {"height_A": -0.89, "neighbours_A": {"N": [2.16]}, "next_atom_beyond_those_A": 2.62, "Voronoi_volume_A3": 16.2, "from_the_nearest_Mo_site_A": 0.18, "Bader_charge_e": -0.11}, "Mo_atom_farthest_off_a_site": {"height_A": -1.91, "neighbours_A": {"Mo": [2.36, 2.47, 2.49, 2.52, 2.76, 2.77, 2.84, 2.85], "Zn": [2.62], "Ti": [3.01]}, "next_atom_beyond_those_A": 3.69, "Voronoi_volume_A3": 13.8, "from_the_nearest_Mo_site_A": 1.29}, "Zn_to_that_A": 2.62, "host_atoms_well_off_their_sites": 2, "over_the_lowest_form_eV": {"r²SCAN": 1.24}}, {"form": "E", "Zn": {"height_A": -1.75, "neighbours_A": {"Mo": [2.47, 2.47, 2.48, 2.65, 2.67, 2.74, 2.74, 2.86, 2.91], "Ti": [2.84]}, "next_atom_beyond_those_A": 3.36, "Voronoi_volume_A3": 14.5, "from_the_nearest_Mo_site_A": 1.71, "Bader_charge_e": -0.51}, "host_atoms_well_off_their_sites": 2, "over_the_lowest_form_eV": {"r²SCAN": 1.6}}], "lowest_form_over_the_lowest_state_of_Zn_here_eV": {"r²SCAN": 2.37, "PBEsol": 2.19, "RPBE": 2.16}, "main_hops": [{"hop": 1, "between_forms": ["one that isn't listed", "one that isn't listed"], "atoms_that_move_A": [["Mo", 1.61]], "Mo_at_the_top": {"height_A": -1.26, "neighbours_A": {"Mo": [2.41, 2.47, 2.55, 2.61], "N": [2.57], "Ti": [2.64]}, "next_atom_beyond_those_A": 2.95, "Voronoi_volume_A3": 15.5, "Bader_charge_e": -0.09}, "top_over_the_lowest_form_eV": {"r²SCAN": 2.01}}, {"hop": 2, "between_forms": ["E", "D"], "atoms_that_move_A": [["Mo", 1.83], ["Zn", 1.59], ["Mo", 0.81]], "Zn_at_the_top": {"height_A": -1.67, "neighbours_A": {"Mo": [2.48, 2.51, 2.6, 2.61, 2.74, 2.78, 2.8, 2.84, 3.0], "Ti": [2.83]}, "next_atom_beyond_those_A": 3.15, "Voronoi_volume_A3": 15.1, "Bader_charge_e": -0.45}, "top_over_its_two_ends_eV": {"r²SCAN": [0.43, 0.79]}, "top_over_the_lowest_form_eV": {"r²SCAN": 2.03}}], "lowest_route_along_[010]": {"hops_in_a_repeat": 18, "repeat_A": {"[010]": 6.3, "[-100]": 6.3}, "highest_hop": 2, "migration_barrier_eV": {"r²SCAN": 2.03, "PBEsol": 2.12, "RPBE": 1.99}}, "lowest_route_along_[-100]": {"hops_in_a_repeat": 18, "repeat_A": {"[010]": 6.3, "[-100]": 6.3}, "highest_hop": 2, "migration_barrier_eV": {"r²SCAN": 2.03, "PBEsol": 2.12, "RPBE": 1.99}}}], "result": {"in the perfect crystal": {"carried_in_r²SCAN_by": "Zn in place of Mo, with one Mo vacancy", "activation_energy_eV": {"r²SCAN": 4.35, "PBEsol": 4.18, "RPBE": 3.92}}, "along [010]": {"carried_in_r²SCAN_by": "Zn in place of Mo, with one Mo vacancy", "activation_energy_eV": {"r²SCAN": 3.27, "PBEsol": 3.32, "RPBE": 2.99}}, "along [-100]": {"carried_in_r²SCAN_by": "Zn in place of Mo, with one Mo vacancy", "activation_energy_eV": {"r²SCAN": 3.27, "PBEsol": 3.32, "RPBE": 2.99}}, "segregation_energy_eV_negative_if_bound": {"r²SCAN": -1.81, "PBEsol": -1.75, "RPBE": -1.6}, "easiest_top_over_the_lowest_state_in_the_perfect_crystal_eV": {"r²SCAN": 1.46, "PBEsol": 1.57, "RPBE": 1.39}, "easiest_direction_less_the_perfect_crystal_eV": {"r²SCAN": -1.09, "PBEsol": -0.87, "RPBE": -0.94}, "agreement": "The methods agree on the sign. In r²SCAN, PBEsol and RPBE the activation energy is lower along the interface. They span 0.22 eV, or 20% of the largest.", "with_the_segregation_energy_counted": {"about": "That difference plus the segregation energy is the change in the activation energy of the flux of Zn, while it's dilute and in equilibrium with the perfect crystal. A strongly bound one soon fills its sites, and then gains less.", "easiest_direction_less_the_perfect_crystal_eV": {"r²SCAN": -2.89, "PBEsol": -2.62, "RPBE": -2.53}, "agreement": "The methods agree on the sign. In r²SCAN, PBEsol and RPBE that flux has a lower activation energy along the interface. They span 0.36 eV, or 12% of the largest."}, "log10_rates": {"about": "The common logarithm of (kT/h) exp(−E/kT), per second, with that activation energy as E. The prefactor is assumed, and entropies and correlation are left out, so it may be off by a few powers of ten.", "at_100_C": {"easiest direction": {"r²SCAN": -31.3, "PBEsol": -31.9, "RPBE": -27.5, "spread": 4.4}, "perfect crystal": {"r²SCAN": -45.9, "PBEsol": -43.6, "RPBE": -40.1, "spread": 5.8}}, "at_400_C": {"easiest direction": {"r²SCAN": -11.3, "PBEsol": -11.7, "RPBE": -9.2, "spread": 2.5}, "perfect crystal": {"r²SCAN": -19.4, "PBEsol": -18.1, "RPBE": -16.2, "spread": 3.2}}}}, "structures": {"of": "Zn in place of Mo, with one Mo vacancy, at the interface, relaxed in r²SCAN", "cell_A": [[6.3013, 6.3013, 0.0], [-6.3013, 6.3013, 0.0], [-0.3913, -0.3913, 23.6406]], "interface_at_z_A": 11.82, "symbols": "Ti N Ti N Ti N Ti N Ti N Ti N Ti N Ti N Ti N Mo Mo Mo Mo Mo Mo Mo Mo Ti N Ti N Ti N Ti N Ti N Ti N Ti N Ti N Ti N Ti N Ti N Ti N Ti N Ti N Ti N Ti N Ti N Ti N Ti N Ti N Ti N Ti N Ti N Ti N Ti N Ti N Ti N Mo Mo Mo Mo Mo Mo Mo Mo Mo Mo Mo Mo Mo Mo Mo Mo Mo Mo Mo Mo Mo Mo Mo Mo Mo Mo Mo Mo Mo Mo Mo Mo Mo Mo Mo Mo Mo Mo Mo Mo Mo Mo Mo Mo Mo Mo Mo Mo Mo Mo Mo Mo Mo Mo Mo Mo Mo Mo Mo Mo Mo Mo Mo Mo Zn", "lowest_form_A": [[6.43, -4.07, 19.22], [6.33, -6.25, 19.46], [2.11, 0.07, 19.35], [2.19, -2.01, 19.34], [4.27, -2.09, 19.35], [4.25, -4.17, 19.46], [10.57, 0.07, 19.35], [10.54, -2.02, 19.36], [6.41, 4.2, 19.25], [6.34, 2.15, 19.35], [8.4, 2.21, 19.25], [8.48, 0.04, 19.36], [8.42, -2.08, 19.26], [2.19, 2.15, 19.35], [4.27, 2.18, 19.27], [4.27, 0.07, 19.15], [6.38, 0.07, 19.27], [6.35, -2.0, 19.35], [5.86, 5.15, 21.56], [5.78, -4.72, 21.58], [9.35, 1.66, 21.56], [2.71, -1.48, 21.5], [2.71, 1.81, 21.5], [9.28, -1.22, 21.51], [6.01, -1.49, 21.5], [6.02, 1.83, 21.51], [6.36, 2.16, 12.83], [6.38, 0.03, 12.77], [8.46, 0.08, 12.92], [8.49, -2.0, 12.89], [4.27, 4.27, 12.91], [4.23, 2.18, 12.77], [4.32, 0.12, 12.94], [4.26, -2.05, 13.01], [6.41, -2.08, 12.96], [6.36, -4.14, 12.84], [8.42, -4.09, 12.96], [2.14, 0.07, 13.01], [2.09, -2.11, 12.95], [8.49, 2.14, 12.79], [4.3, -4.19, 12.97], [10.57, 0.07, 13.03], [6.31, -6.2, 12.97], [6.33, 4.3, 12.79], [6.37, 0.06, 14.99], [6.36, -2.03, 15.04], [8.48, -2.02, 15.06], [2.17, 2.17, 15.04], [4.26, 2.17, 14.99], [4.26, 0.07, 15.02], [4.26, -2.04, 15.02], [4.26, -4.14, 15.07], [6.36, -4.13, 15.07], [0.06, 0.06, 15.07], [2.16, 0.06, 15.02], [2.16, -2.04, 15.04], [8.46, 2.16, 15.03], [8.46, 0.07, 15.03], [10.54, 0.04, 15.08], [10.56, -2.04, 15.03], [6.36, 4.26, 15.03], [6.36, 2.16, 14.97], [6.34, -2.02, 17.17], [6.36, -4.14, 17.17], [2.18, 2.14, 17.17], [2.15, 0.06, 17.2], [4.25, 0.05, 17.18], [4.26, -2.05, 17.19], [4.26, -4.16, 17.23], [10.57, 0.07, 17.23], [6.34, -6.24, 17.23], [6.36, 4.26, 17.16], [2.18, -2.02, 17.18], [8.46, 2.16, 17.16], [8.49, 0.06, 17.2], [8.46, -2.04, 17.17], [10.56, -2.01, 17.2], [4.26, 2.17, 17.16], [6.35, 2.15, 17.15], [6.37, 0.06, 17.16], [1.26, 0.19, 23.04], [7.54, -2.96, 23.02], [4.39, -2.94, 23.04], [4.38, 0.19, 22.97], [4.39, 3.32, 23.0], [10.68, 0.18, 23.2], [7.52, 0.19, 23.0], [7.53, 3.33, 23.02], [3.21, 2.15, 1.0], [9.49, -1.01, 1.0], [6.35, -0.99, 1.0], [6.34, 2.15, 1.0], [6.36, 5.29, 1.02], [6.36, -4.14, 1.02], [9.49, 2.16, 1.02], [3.21, -0.99, 1.01], [4.77, 3.72, 2.55], [11.07, 0.58, 2.64], [7.92, 0.57, 2.55], [7.92, 3.73, 2.58], [1.63, 0.57, 2.56], [7.93, -2.57, 2.58], [4.77, -2.56, 2.57], [4.78, 0.58, 2.54], [9.49, 2.15, 4.18], [3.2, -1.0, 4.19], [6.35, 5.3, 4.18], [6.35, -4.15, 4.18], [6.34, -1.0, 4.17], [6.35, 2.15, 4.18], [3.2, 2.15, 4.17], [9.49, -1.0, 4.18], [4.76, -2.57, 5.73], [4.76, 0.57, 5.74], [1.62, 0.56, 5.73], [7.92, -2.58, 5.77], [7.92, 0.57, 5.73], [7.92, 3.73, 5.76], [4.77, 3.73, 5.73], [11.07, 0.57, 5.8], [6.36, -0.99, 7.34], [6.35, 2.15, 7.34], [3.2, 2.16, 7.34], [9.49, -1.01, 7.34], [9.48, 2.12, 7.35], [3.19, -1.0, 7.37], [6.32, 5.29, 7.35], [6.34, -4.16, 7.31], [7.93, 0.55, 8.85], [8.01, 3.81, 9.0], [4.74, 3.73, 8.85], [11.04, 0.54, 9.08], [4.89, -2.7, 8.79], [4.69, 0.5, 8.96], [1.49, 0.69, 8.79], [7.92, -2.58, 9.01], [9.18, 2.05, 10.59], [2.28, -0.09, 11.02], [6.25, 4.99, 10.59], [6.31, -4.18, 10.56], [6.39, -0.62, 10.62], [3.57, 2.19, 10.61], [4.11, -1.92, 11.01], [9.34, -1.16, 10.51], [6.35, 2.16, 10.18]], "top_of_the_easiest_route_A": [[6.43, -4.07, 19.22], [6.33, -6.25, 19.46], [2.11, 0.07, 19.35], [2.19, -2.01, 19.34], [4.27, -2.09, 19.35], [4.25, -4.17, 19.46], [10.57, 0.07, 19.35], [10.54, -2.02, 19.36], [6.41, 4.2, 19.25], [6.34, 2.15, 19.35], [8.4, 2.21, 19.25], [8.48, 0.04, 19.36], [8.42, -2.08, 19.26], [2.19, 2.15, 19.35], [4.27, 2.18, 19.27], [4.27, 0.07, 19.15], [6.38, 0.07, 19.27], [6.35, -2.0, 19.35], [5.86, 5.15, 21.56], [5.78, -4.72, 21.58], [9.35, 1.66, 21.56], [2.71, -1.48, 21.5], [2.71, 1.81, 21.5], [9.28, -1.22, 21.51], [6.01, -1.49, 21.5], [6.02, 1.83, 21.51], [6.27, 2.19, 12.81], [6.33, 0.04, 12.82], [8.44, 0.1, 12.95], [8.47, -1.98, 12.88], [4.25, 4.3, 12.93], [4.2, 2.19, 12.77], [4.29, 0.09, 12.93], [4.22, -2.03, 12.98], [6.37, -2.07, 12.93], [6.34, -4.11, 12.84], [8.41, -4.06, 12.94], [2.12, 0.08, 13.01], [2.04, -2.07, 12.99], [8.39, 2.18, 13.01], [4.22, -4.1, 13.02], [10.54, 0.12, 13.04], [6.27, -6.16, 12.95], [6.29, 4.33, 12.86], [6.34, 0.08, 15.0], [6.34, -2.01, 15.04], [8.45, -2.01, 15.06], [2.14, 2.19, 15.04], [4.24, 2.18, 14.99], [4.24, 0.08, 15.01], [4.24, -2.02, 15.02], [4.23, -4.11, 15.1], [6.34, -4.12, 15.07], [0.03, 0.08, 15.07], [2.13, 0.09, 15.02], [2.13, -2.02, 15.07], [8.4, 2.18, 15.06], [8.43, 0.08, 15.05], [10.53, 0.08, 15.09], [10.54, -2.02, 15.04], [6.32, 4.29, 15.06], [6.32, 2.18, 15.01], [6.33, -2.01, 17.18], [6.35, -4.13, 17.17], [2.17, 2.15, 17.18], [2.13, 0.07, 17.2], [4.24, 0.06, 17.18], [4.25, -2.04, 17.2], [4.25, -4.14, 17.24], [10.55, 0.08, 17.24], [6.33, -6.23, 17.24], [6.34, 4.27, 17.17], [2.16, -2.0, 17.2], [8.44, 2.17, 17.18], [8.48, 0.07, 17.21], [8.45, -2.03, 17.17], [10.55, -2.0, 17.2], [4.25, 2.18, 17.16], [6.33, 2.16, 17.19], [6.35, 0.07, 17.16], [1.28, 0.18, 23.04], [7.56, -2.97, 23.01], [4.41, -2.95, 23.04], [4.41, 0.17, 22.96], [4.41, 3.31, 23.0], [10.7, 0.17, 23.19], [7.54, 0.18, 23.0], [7.56, 3.31, 23.01], [3.25, 2.12, 0.99], [9.53, -1.04, 0.99], [6.39, -1.01, 0.99], [6.38, 2.12, 0.99], [6.4, 5.26, 1.0], [6.4, -4.16, 1.01], [9.53, 2.13, 1.02], [3.25, -1.02, 1.0], [4.83, 3.68, 2.54], [11.14, 0.53, 2.6], [7.98, 0.54, 2.55], [7.98, 3.68, 2.56], [1.69, 0.54, 2.55], [7.98, -2.61, 2.56], [4.83, -2.61, 2.56], [4.84, 0.54, 2.54], [9.57, 2.1, 4.17], [3.27, -1.05, 4.17], [6.42, 5.24, 4.15], [6.43, -4.2, 4.14], [6.42, -1.04, 4.17], [6.42, 2.09, 4.17], [3.28, 2.1, 4.16], [9.56, -1.06, 4.16], [4.85, -2.64, 5.73], [4.86, 0.5, 5.75], [1.72, 0.5, 5.7], [8.01, -2.64, 5.73], [8.02, 0.51, 5.72], [8.03, 3.65, 5.72], [4.86, 3.65, 5.72], [11.16, 0.5, 5.7], [6.44, -1.06, 7.36], [6.46, 2.06, 7.33], [3.34, 2.09, 7.32], [9.59, -1.11, 7.33], [9.61, 2.05, 7.32], [3.31, -1.07, 7.37], [6.44, 5.18, 7.27], [6.45, -4.22, 7.25], [8.06, 0.53, 8.91], [8.08, 3.76, 8.91], [4.91, 3.58, 8.9], [11.3, 0.32, 8.71], [5.01, -2.8, 8.82], [4.83, 0.47, 9.0], [1.63, 0.64, 8.74], [8.0, -2.67, 8.9], [8.12, 2.26, 10.88], [2.29, -0.1, 11.01], [6.34, 4.8, 10.66], [6.54, -4.25, 10.54], [6.46, -0.53, 10.67], [3.68, 2.18, 10.63], [3.98, -1.98, 10.94], [9.24, -1.4, 10.54], [10.34, 1.05, 10.8]]}, "run_times": ["search for forms and paths on the learned potential PET-MAD, 86 runs (127 to 147 atoms): 2 to 3,545 s each on 8 vCPUs (AMD EPYC, AMD EPYC 9755, Intel Xeon).", "search for forms and paths on the learned potential PET-MAD, 5 runs (145 to 147 atoms): 24 to 6,498 s each on 16 vCPUs (AMD EPYC, AMD EPYC 9755, Intel Xeon 6975P-C).", "force constants on the learned potential PET-MAD, from which DFT's optimiser starts, 61 runs (145 to 147 atoms): 31 to 312 s each on 8 vCPUs (AMD EPYC, AMD EPYC 9755, Intel Xeon).", "r²SCAN relaxations of forms, paths and saddles in the DFT code, 81 runs (145 to 147 atoms): 12 to 310 s each on one H100.", "r²SCAN single point, with a search for lower electronic states, in the DFT code, 18 runs (127 to 147 atoms): 36 to 58 s each on one H100.", "PBEsol stresses of the perfect crystal, for its lattice, in the DFT code (1 atoms): 5 s on 16 vCPUs (AMD EPYC).", "PBEsol single point, with a search for lower electronic states, in the DFT code, 11 runs (127 to 147 atoms): 25 to 29 s each on one H100.", "RPBE stresses of the perfect crystal, for its lattice, in the DFT code (1 atoms): 4 s on 16 vCPUs (AMD EPYC).", "RPBE single point, with a search for lower electronic states, in the DFT code, 11 runs (127 to 147 atoms): 19 to 37 s each on one H100.", "r²SCAN single point, with a search for lower electronic states, in the DFT code (146 atoms): 46 s on one H200.", "PBEsol single point, with a search for lower electronic states, in the DFT code (146 atoms): 37 s on one H200.", "RPBE single point, with a search for lower electronic states, in the DFT code (146 atoms): 33 s on one H200.", "r²SCAN relaxations of forms, paths and saddles in the DFT code, 7 runs (127 to 128 atoms): 427 to 1,299 s each on 8 vCPUs (AMD EPYC 9755).", "r²SCAN single point, with a search for lower electronic states, in the DFT code (128 atoms): 387 s on 16 vCPUs (AMD EPYC).", "PBEsol single point, with a search for lower electronic states, in the DFT code (128 atoms): 217 s on 16 vCPUs (AMD EPYC).", "RPBE single point, with a search for lower electronic states, in the DFT code (128 atoms): 160 s on 16 vCPUs (AMD EPYC)."]}